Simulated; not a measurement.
{"formula": "Y2Pd3PtGe4", "space_group": "P-4m2", "property": "optical response and colour of a metal", "method": {"name": "r²SCAN", "program": "dft", "known_error": "In our tests on 21 metals, its reflectance near 633 nm missed the measured one by 4 percentage points in the median, but by 19 to 28 in copper, TiN and AuAl₂, and in an earlier test by 38 in VN."}, "notes": ["The spectrum is that of independent particles, without local fields or spin–orbit coupling. The free electrons' damping isn't calculated, but taken as 0.1 eV. The transitions between bands are smeared by 0.1 eV, and their lifetimes, which would smooth peaks and dips, are left out.", "A reflectance is a flat surface's at normal incidence, and the colour is that of its mirror reflection in daylight. They and ε are means over polarisations. The film is free-standing and has that mean ε, and the sunlight is AM1.5G. The sphere is far smaller than the wavelength, and a value for a range is a mean over photon energy.", "The lowest plasmon is taken as the first energy at which ε₁ rises through zero with an ε₂ under 2, or under 5 if that zero is sharp. The strongest peak of energy loss can lie far higher. Over 8 eV ε₁ often grazes zero, so the plasmon can be many eV wide, and another zero could have counted. Its energy hasn't been tested against measurement."], "structure": {"cell": {"a": 4.228, "c": 10.258}, "sites": [["Y", "2g", 0, 0.5, 0.2477], ["Pd", "1a", 0, 0, 0], ["Pd", "2g", 0, 0.5, 0.6318], ["Pt", "1b", 0.5, 0.5, 0], ["Ge", "1c", 0.5, 0.5, 0.5], ["Ge", "1d", 0, 0, 0.5], ["Ge", "2g", 0, 0.5, 0.8669]], "relaxed_in": "r²SCAN", "starting_structure": "a calculated one from the Alexandria database"}, "values": {"unscreened_plasma_energy_of_free_electrons_eV": 4.91, "least_unscreened_plasma_energy_over_polarisations_eV": 4.06, "polarisation_of_plasmon_and_onset": "across c", "lowest_plasmon_eV": 15.3, "interband_onset_eV": null, "reflectance_percent": {"450 nm": 41, "550 nm": 47, "633 nm": 63, "650 nm": 62}, "permittivity_at_633_nm": {"ε1": -8.3, "ε2": 13}, "interband_ε2": {"0.5 eV": 66, "0.75 eV": 33, "1 eV": 24, "1.25 eV": 25, "1.5 eV": 20, "2 eV": 11, "3 eV": 8.6, "5 eV": 7.6}, "plasmonic_quality_−ε1/ε2_at_633_nm": 0.64, "colour_CIELAB": {"L*": 76, "a*": 10, "b*": 10, "C*": 14}, "sunlight_absorbed_by_an_opaque_piece_percent": 39, "daylight_through_a_10_nm_film_percent": 41, "width_of_hyperbolic_range_eV": 0.0, "absorption_of_a_small_sphere_in_water_um2_per_um3": {"400 to 700 nm": 24, "700 to 1350 nm": 6.0}, "mean_interband_ε2_from_800_to_2500_nm": 30}, "ground_state": {"method": "r²SCAN", "program": "dft", "energy_above_hull_meV_per_atom": 47, "magnetic_order": "none"}, "notes_on_the_results": {"notes": ["The free electrons' plasma energy is 4.91 eV (5.3 across c and 4.1 along c). The plasmon is given for light polarised across c, where the crystal conducts best. That polarisation's ε₁ first rises through zero at 2.94 eV, but with an ε₂ of 8.6 that is too damped to count as a plasmon. The lowest zero that is sharp, or has little loss, is the plasmon at 15.30 eV.", "For light polarised across c, the ε₂ of the transitions between bands is already over 1 at 0.3 eV, the lowest energy that is looked at, so no onset is given. A clear window, in which it stays under 1 just above the plasmon, is looked for only where the plasmon lies under 5 eV.", "Between 0.5 and 5 eV, a small sphere of it in water absorbs with its most prominent peak at 2.24 eV, where its cross-section for each volume is 29 μm² per μm³ and ε is −2.4 + 7.1i for the polarisation that absorbs most. By 5 eV that cross-section has risen further, to 55. The sphere's plasmon needs ε₁ near −3.5 and a small ε₂.", "From 4.82 eV to 6.31 eV, ε₁ is negative for one polarisation and positive for another, and that is the widest of several such stretches. But to count as hyperbolic it has to be larger in size than ε₂ in both, and no such range is 0.05 eV wide. Within that stretch it comes nearest at 5.49 eV, where ε is 1.5 + 7.1i across c and −1.7 + 7.9i along c."]}, "run_times": {"this_property": ["r²SCAN single point with independent-particle optics (10 atoms, 300 k-points, 75-point k-mesh for the optics, 162 bands, k·p interpolation between the k-points): 92 s on 4 vCPUs (AMD EPYC)."]}}